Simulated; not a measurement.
{"film": "amorphous In–Zn oxide (In:Zn = 5:1)", "defect": "a doubly ionised oxygen vacancy", "series": "Oxygen vacancies in whole cells of amorphous In–Ga–Zn oxides, from film to film", "method": "Plane-wave PAW DFT in our DFT code, at the one k-point (¼, ¼, ¼) and at the film's own fixed lattice. r²SCAN found the structures, with the middle of a smooth cutoff at 330 eV in the searches and then at 540 eV. HSE06, DD-PBE0 and HISS are single points at those structures, at 510 eV. DD-PBE0 has 1/ε∞ = 0.244 of exact exchange, by the film's calculated ε∞, and HISS is a double range-separated hybrid. An even number of electrons was relaxed without spin, and then tested for a lower magnetic state in r²SCAN, but not in the hybrids. \"HSE06, relaxed\" has each structure converged again in HSE06. The search alone was at the k-point (½, ½, ½). A site is named by the metals about its O in the perfect film. A vacancy's site is the O's place that is left over when all O are matched to those by the least movement. The vacancy was relaxed at every O, and again with each near O halfway into it. Further starts came from a learned potential, which relaxed nine hard shakes at every O, and annealed the 16 lowest sites for 16 ps at up to 900 K. The neutral vacancy was relaxed at every O and about the lowest ionised forms, with metals drawn together, but had no anneal of its own, which may raise the level. A neutral form counts only if it keeps its electrons, though one that gives them to the conduction band may lie lower. A minimum or a hop wasn't kept if its atoms that move over 0.5 Å (16 or more, for a neutral form) form a chain across the cell, and so join their own images. A glass can relax for good when it's disturbed. So at low or limiting minima the defect was undone and the film relaxed, and any gain of over 0.05 eV was added back there, and at each minimum that is nearer to that film than to the first. That test can miss a gain, so a low site may still owe some of its depth to one. It can also find a gain that a form hadn't taken, which puts that form too high. A vacancy's O was put back in its own place and in other holes, 24 of them for the lowest sites. A minimum's chain across the cell was counted from the first film. But once the search had ended, up to two refused minima of charge +2 were tested further, if they lay over 0.05 eV under the lowest and had no chain as counted from a film that had relaxed for good. Each was kept if it stayed that low after more tests for a gain, and also after allowing for its change against plain vacancies in a cell four times as large. A gain that those tests found was also added back at any kept minimum that is nearer to its film than to every earlier one. The table's energies are r²SCAN single points at 540 eV on the search's structures. An O's lowest minimum may also be one that the search for hops came upon, and the low sites were searched hardest. The cell's lowest were relaxed again at 540 eV. A linear fit of ours, of the hybrids' energies to interatomic distances, then picked any further minima of charge +2 that a hybrid might put under the lowest, and up to three of those were converged too. One was passed over if it lay in another relaxed film, or if its own or a neighbour's undoing showed a gain in r²SCAN, or by that fit one of over half its depth in a hybrid. No value is the fit's. A formation energy has the Fermi level at the same method's conduction edge, with the atoms at rest, counts O from ½O₂ and H from ½H₂, and has Kumagai and Oba's correction for a charge's images, as the mean over the cell's converged structures at that charge. The level is the Fermi level at which the lowest forms that were found at the two charges tie, wherever they lie in the cell. It's counted from that edge, so one in the gap is negative. Lengths, charges and harmonic wavenumbers are r²SCAN's. In, Ga and Zn count as bonded to O within 2.65, 2.35 and 2.5 Å, and to H within 2.45, 2.2 and 2.25. A bond to O is broken or made if it passes that by 0.15 Å on both sides.", "film's_making": "The film is modelled by 7 cubic, periodic and stoichiometric cells of 174 atoms, with no surface and no hydrogen of their own. A learned potential cooled each from a melt, at 30 K/ps from 1,900 to 700 K, at no pressure. Most compositions were cooled more slowly, but those like this one then tend to crystallise. 1 more of this film's cells was dropped for beginning to crystallise. r²SCAN relaxed the cells to zero pressure, though a cube keeps a shear stress of about 1 GPa, and aged them: it put a vacancy (neutral, and +2) or a proton at each O, or a hydride beside each metal atom, relaxed, undid that and relaxed again, and kept any form that was over 0.04 eV lower with no O–O or metal–metal bond. A wider search can still find lower ones. A sputtered or ALD film isn't made so, and its structure may differ.", "known_errors": "In six cells of different compositions, r²SCAN's search for the ionised vacancy went on with more starts at every O, about 65% more hops and a longer anneal at 1,000 K, which lowered the lowest site in two, by 0.05 and 0.15 eV (2 and 10% of the long-range barrier). None of those cells was of lowered density. A minimum that is nearer to several relaxed films than to the first takes the greatest of their gains, which may be too much. At the search's own sites every method takes r²SCAN's gain, which the lowest has in about a third of the cells. Some of a site's depth in a hybrid may be a gain of the film's that r²SCAN lacks. The remaining tests were of defects at single sites in such films. Forms in five compositions were relaxed again in cells eight times as large, in r²SCAN at the lower cutoff and with no new search. Some bare vacancies then gave their electrons to the band, and fell by 0.4 to 1.5 eV (30% of r²SCAN's gap or more), so the small cell can hold forms that a film wouldn't. They were all three neutral ones whose filled level lay within 0.3 eV of the conduction edge, three of 13 from there to 0.7, and seven of nine at +1 within 0.6, but none of 13 deeper forms. With electrons kept at the defect, 39 levels moved by 0.05 eV (root mean square; 4% of that gap), and 81 formation energies by 0.06, but 20 others, in which more than five atoms move over 0.5 Å, by 0.18 (15%). At the same structures, 16 r²SCAN levels differed in VASP by 0.04 eV, and 40 formation energies by 0.07 (root mean squares; 3 and 5% of the gap). From each method's conduction edge, 29 levels lay on average 0.57 eV higher in r²SCAN than in the RPA with G₀W₀'s edge, and 0.40 higher in HSE06 (19 and 14% of G₀W₀'s gap). DD-PBE0's and HISS's differed from the RPA's by 2 and 5% of it (root mean squares), though their gaps are 17% wider.", "lab_check": "We found no measured thermodynamic level or formation energy of this defect in an amorphous film, so those and their trends with composition are unchecked. In crystalline ZnO, each method makes the vacancy deep, with no stable +1 charge, as is observed. Its filled level's depth there was 32% (1.0 eV) less than its absorption peak's energy in HSE06, which misses our bar of 0.8 eV, and 9 to 11% less in DD-PBE0 and HISS. With no bar set, 53 neutral vacancies' filled levels in amorphous InGaZnO₄ were compared with the mean optical depths of states in two sorts of transistor, which were put down to vacancies only by comparison with DFT. On average HSE06's were 17 and 31% too shallow, DD-PBE0's 36 and 13% too deep, and HISS's within 15%. HSE06's gap of amorphous InGaZnO₄ is 21% under measured ones, and DD-PBE0's and HISS's are 8 to 9% over.", "cell": {"name": "cell 4", "atoms": "In60 Zn12 O102", "side_Å": 13.25, "film's_density_g/cm³": 6.63, "defects_per_cm³": "4e+20"}, "table_in_r²SCAN": {"columns": "the O that was taken out and its metals; after a plain relaxation, the O whose place is vacant, the furthest move of an atom in Å and the energy; and the energy of the lowest minimum that was found with the first O's place vacant. Energies are in eV, over the table's lowest.", "rows": ["72 In2Zn2 72 0.5 1.16 0.99", "73 In4 73 0.4 2.36 2.36", "74 In2Zn 74 0.6 1.81 1.74", "75 In3Zn 149 2.9 0.45 none", "76 In3 76 0.6 1.51 1.30", "77 In4 77 0.7 2.17 2.17", "78 In4 128 1.4 0.55 0.16", "79 In3 79 1.7 0.96 0.92", "80 In4 80 0.5 1.59 1.59", "81 In3 81 1.0 0.53 0.27", "82 In3Zn 82 1.4 1.34 1.28", "83 In4 83 0.8 1.38 0.49", "84 In3 84 0.4 1.57 1.57", "85 In3Zn 85 1.1 1.78 1.78", "86 In4 86 1.2 1.71 1.71", "87 In4 87 1.1 1.11 1.11", "88 In4 88 0.8 1.52 1.52", "89 In4 89 1.1 1.82 1.82", "90 In3 90 0.6 1.10 1.06", "91 In3Zn 91 1.4 1.12 1.02", "92 In3Zn 92 0.5 2.25 2.25", "93 In3 93 0.3 2.19 2.19", "94 In3Zn 140 2.2 0.80 1.66", "95 In4Zn 95 0.8 1.46 1.41", "96 In4 154 2.1 0.59 none", "97 In2Zn2 97 1.2 1.26 1.26", "98 In2Zn 98 0.8 0.90 0.26", "99 In4 99 0.3 2.09 1.95", "100 In4 100 0.5 1.68 1.68", "101 In3Zn 101 1.2 1.82 1.82", "102 In4 102 0.8 1.59 1.45", "103 In3Zn 103 0.7 0.72 0.61", "104 In3Zn 108 2.3 0.77 1.04", "105 In3Zn 81 2.5 0.53 none", "106 In3Zn 106 0.7 1.18 1.18", "107 In3 107 0.4 2.54 2.53", "108 In3Zn 108 0.6 0.77 0.14", "109 In3 109 0.9 1.51 1.04", "110 In4 110 0.7 1.94 1.94", "111 In4 111 1.1 2.28 1.58", "112 In3Zn 112 0.7 1.40 1.40", "113 In4 113 0.5 1.54 1.17", "114 In4 114 0.9 1.19 1.19", "115 In3Zn 115 0.7 1.77 1.77", "116 In3 81 1.9 1.52 none", "117 In4 128 2.9 0.61 2.28", "118 In2Zn 118 0.6 0.76 0.27", "119 In3Zn 149 2.3 0.45 1.27", "120 In3Zn 120 0.8 2.01 1.89", "121 In4 121 1.3 1.01 1.01", "122 In4 122 0.9 1.46 1.46", "123 In4 157 2.4 0.90 1.41", "124 In3 124 0.6 1.06 1.03", "125 In4 125 0.5 1.64 1.64", "126 In4 72 2.2 1.17 1.60", "127 In4 127 0.5 2.20 2.20", "128 In4 128 1.0 0.66 0.30", "129 In3 129 0.9 0.49 0.00", "130 In4 130 1.0 2.06 2.01", "131 In4 131 0.8 1.96 1.46", "132 In4 132 0.8 0.96 0.84", "133 In3Zn 133 1.2 1.41 0.37", "134 In4 134 1.2 1.73 1.73", "135 In3 135 0.4 2.16 2.16", "136 In4 136 0.6 1.42 1.42", "137 In2Zn2 103 3.0 0.72 none", "138 In3Zn 138 1.2 0.97 0.52", "139 In3 139 1.2 2.16 2.06", "140 In4 140 0.8 0.80 0.74", "141 In3 141 1.5 1.65 1.00", "142 In2Zn 142 0.5 1.67 1.61", "143 In3Zn 143 0.4 1.24 1.24", "144 In2Zn2 144 0.8 0.21 0.21", "145 In2Zn2 145 1.5 1.21 1.13", "146 In4 146 0.5 0.80 0.39", "147 In2Zn 124 2.8 1.06 none", "148 In4 148 0.9 1.75 0.31", "149 In3Zn 149 0.4 0.45 0.45", "150 In3 150 1.3 2.03 2.03", "151 In3Zn 151 0.5 1.41 0.62", "152 In2Zn 152 1.0 1.70 1.70", "153 In3Zn 153 0.5 1.41 1.21", "154 In4 154 1.6 0.59 0.52", "155 In2Zn 155 0.9 0.99 0.99", "156 In4 129 2.9 0.49 none", "157 In4 157 0.8 0.90 0.22", "158 In3 158 0.4 1.87 1.87", "159 In2Zn2 159 1.0 1.08 0.80", "160 In3 160 1.3 1.96 1.96", "161 In2Zn2 161 0.6 0.81 0.34", "162 In3 162 1.5 2.39 2.14", "163 In5 163 0.8 1.72 1.53", "164 In4 164 0.5 3.01 2.88", "165 In3Zn 165 0.3 1.98 1.97", "166 In3Zn 166 0.7 1.49 0.96", "167 In4 171 2.6 1.03 1.85", "168 In4 168 1.1 1.70 1.70", "169 In3Zn 169 1.3 2.10 2.10", "170 In2Zn2 144 1.8 0.67 none", "171 In2Zn2 171 0.9 1.03 1.02", "172 In4 154 2.2 0.59 1.40", "173 In2Zn 128 2.0 0.55 none"], "after_a_plain_relaxation": {"mean_eV": 1.35, "standard_deviation_eV": 0.58, "mean_by_metals_eV": {"In2Zn2": "0.90 at 9 sites", "In2Zn": "1.18 at 8 sites", "In3Zn": "1.26 at 25 sites", "In4": "1.41 at 40 sites", "In3": "1.62 at 18 sites"}}}, "cell's_gap_eV": {"r²SCAN": 0.75, "HSE06": 1.75, "DD-PBE0": 2.38, "HISS": 2.64, "HSE06, relaxed": 1.83}, "lowest_at_charge_+2": [{"site": "O 129 (In3)", "its_metals_in_the_perfect_film_(and_how_many_O_each_has)": "In at 2.09 Å (5 O), In at 2.11 Å (6 O), In at 2.15 Å (6 O)", "film's_change": {"furthest_move": "Zn by 2.40 Å", "move_over_0.5_Å": "2 Zn, 11 O and 1 In", "bonds_broken": "5 In–O and 4 Zn–O", "bonds_made": "7 In–O and 4 Zn–O"}, "atoms_within_3.5_Å_xyz": "O 0.11 0.01 2.13; In -0.04 -2.07 -0.99; In 1.50 1.24 -1.46; In -1.89 -0.20 1.53; O 1.59 -0.93 -1.81; O -1.39 -2.12 0.62; O -0.42 1.29 -2.29; O 1.70 -2.27 0.60; O -2.79 0.86 -0.04; Zn -2.05 1.83 -1.57; In 1.14 -1.88 2.54", "formation_energy_eV": {"r²SCAN": 1.0, "HSE06": 1.03, "DD-PBE0": 1.6, "HISS": 2.16, "HSE06, relaxed": 1.12}}, {"site": "O 129 (In3)", "its_metals_in_the_perfect_film_(and_how_many_O_each_has)": "In at 2.09 Å (5 O), In at 2.11 Å (6 O), In at 2.15 Å (6 O)", "film's_change": {"furthest_move": "Zn by 2.51 Å", "move_over_0.5_Å": "2 Zn, 12 O and 1 In", "bonds_broken": "5 In–O and 5 Zn–O", "bonds_made": "6 In–O and 5 Zn–O"}, "atoms_within_3.5_Å_xyz": "O 0.11 0.05 2.14; In -0.03 -2.06 -0.96; In -1.89 -0.18 1.54; In 1.52 1.24 -1.46; O 1.60 -0.93 -1.80; O -1.36 -2.11 0.67; O -0.40 1.31 -2.29; O 1.71 -2.26 0.62; O -2.78 0.87 -0.04; Zn -2.04 1.85 -1.56; In 1.12 -1.85 2.53; O -1.49 -1.88 -2.45", "formation_energy_eV": {"r²SCAN": 1.05, "HSE06": 1.1, "DD-PBE0": 1.67, "HISS": 2.27, "HSE06, relaxed": 1.12}}, {"site": "O 108 (In3Zn)", "its_metals_in_the_perfect_film_(and_how_many_O_each_has)": "In at 2.15 Å (5 O), In at 2.16 Å (5 O), In at 2.18 Å (6 O), Zn at 2.20 Å (5 O)", "film's_change": {"furthest_move": "O by 2.06 Å", "move_over_0.5_Å": "11 O, 9 In and 3 Zn", "bonds_broken": "13 In–O and 3 Zn–O", "bonds_made": "11 In–O and 1 Zn–O"}, "atoms_within_3.5_Å_xyz": "O 0.83 -0.02 -1.78; In -1.02 0.82 -1.66; O -1.60 -0.42 1.35; Zn 1.59 -1.57 -1.04; In -1.53 -2.08 0.09; In 1.85 0.92 1.62; O 0.49 -2.69 0.16; O -2.02 -0.92 -1.63; O 2.51 -0.89 0.77; O -1.72 2.23 -0.32; O 0.69 -0.24 2.96; O 2.69 1.93 0.01; In 2.46 1.26 -1.95; Zn -0.94 3.02 1.28; O 0.83 2.73 1.90; In -3.11 1.05 1.02; In 1.54 -2.28 2.10", "formation_energy_eV": {"r²SCAN": 1.15, "HSE06": 0.92, "DD-PBE0": 1.51, "HISS": 1.59, "HSE06, relaxed": 1.01}}], "lowest_at_charge_0,_from_222_starts": [{"site": "O 161 (In2Zn2)", "trapped_electrons": {"of_the_highest_filled_level": "In with 3 O has 23% (and gains 0.83 e), Zn with 3 O has 16% (and gains 0.34 e)", "closest_of_those_metals": "In–Zn at 2.51 Å, against 3.58 in the perfect film"}, "film's_change": {"furthest_move": "Zn by 2.68 Å", "move_over_0.5_Å": "3 Zn, 2 O and 2 In", "bonds_broken": "5 In–O and 5 Zn–O", "bonds_made": "2 In–O and 6 Zn–O"}, "atoms_within_3.5_Å_xyz": "In -1.85 0.30 0.02; O -1.48 -1.11 1.58; In 0.47 -2.14 1.27; Zn 1.46 1.63 -1.51; O -1.37 1.74 1.61; Zn -1.34 0.76 -2.40; O -0.46 -2.78 -0.41; O 0.54 0.62 -2.93; O 1.16 -0.72 2.76; O 0.34 2.96 -0.77; O 2.98 0.95 -0.62; In -0.81 0.27 3.14; O 2.44 -2.12 0.51", "formation_energy_eV": {"r²SCAN": 2.61, "HSE06": 2.13, "DD-PBE0": 2.15, "HISS": 2.33, "HSE06, relaxed": 2.13}}, {"site": "O 141 (In3)", "trapped_electrons": {"of_the_highest_filled_level": "In with 3 O has 18% (and gains 0.82 e), In with 5 O has 6% (and gains 0.27 e)", "closest_of_those_metals": "In–In at 2.95 Å, against 3.48 in the perfect film"}, "film's_change": {"furthest_move": "In by 0.70 Å", "move_over_0.5_Å": "1 In", "bonds_broken": "1 In–O", "bonds_made": "1 In–O"}, "atoms_within_3.5_Å_xyz": "In -1.36 -0.84 0.08; In 0.40 1.00 1.57; In 0.11 1.70 -1.86; O 2.34 0.26 0.95; O 0.68 2.62 -0.05; O 1.45 -1.69 -1.85; In 2.49 -1.68 -0.06; O -1.96 2.11 -1.10; O -1.60 -2.36 -1.40; O -1.39 -2.43 1.55; O -1.27 2.16 2.06; O 2.08 1.17 -2.26; Zn 0.36 -2.16 2.56; O 0.58 -0.30 3.38; O -3.31 -0.41 -1.03", "formation_energy_eV": {"r²SCAN": 2.78, "HSE06": 2.45, "DD-PBE0": 2.47, "HISS": 2.79, "HSE06, relaxed": 2.47}}], "level_(+2/0)_from_the_conduction_edge_eV": {"r²SCAN": 0.8, "HSE06": 0.6, "DD-PBE0": 0.32, "HISS": 0.37, "HSE06, relaxed": 0.56}, "methods_agree_on_its_sign": true, "notes": ["The defect was undone at 51 minima of charge +2, and gains of up to 1.17 eV were added back at 18 of all 496."], "run_times": ["rough r²SCAN relaxations of a search, in our DFT code, 46 runs (173 atoms): 106 to 672 s each on 8 vCPUs (AMD EPYC, Intel Xeon).", "rough r²SCAN relaxations of a search, in our DFT code, 77 runs (173 to 174 atoms): 12 to 63 s each on one H200.", "relaxations with a learned potential, and not DFT, 2 runs (173 atoms): 98 to 100 s each on one shared H100.", "anneals by molecular dynamics, and relaxations with a learned potential, and not DFT, 2 runs (173 atoms): 480 to 517 s each on one shared H100.", "r²SCAN single points at the search's sites, with the search for lower states, in our DFT code, 7 runs (173 atoms): 25 to 98 s each on one H200.", "r²SCAN relaxation and single point, in our DFT code, 10 runs (173 to 174 atoms): 12 to 18 s each on one H200.", "single points in HSE06, DD-PBE0, HISS, with the search for lower states, in our DFT code, 20 runs (173 to 174 atoms): 38 to 61 s each on one H200.", "HSE06 relaxation and single point, in our DFT code, 10 runs (173 to 174 atoms): 21 to 33 s each on one H200.", "single points in r²SCAN, HSE06, DD-PBE0, HISS, with the search for lower states, in our DFT code (174 atoms): 130 s on one H200.", "single points in HSE06, with the search for lower states, in our DFT code (174 atoms): 44 s on one H200.", "the whole cell's rough r²SCAN force constants, by finite differences, in our DFT code, 17 runs (173 atoms): 128 to 208 s each on one H200.", "r²SCAN saddle search and single point, in our DFT code, 10 runs (173 atoms): 13 to 25 s each on one H200.", "HSE06 saddle search and single point, in our DFT code, 9 runs (173 atoms): 30 to 80 s each on one H200.", "the molecule O₂ in each method, in our DFT code (2 atoms): 76 s on one H200."]}